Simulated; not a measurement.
{"formula": "GaAl3O6", "space_group": "R-3", "property": "electronic permittivity and Born charges", "method": {"name": "HSE06 perturbation theory, with the ions held, on the structure from r²SCAN", "program": "dft", "known_error": "In our tests of HSE06 on 19 crystals without moments, the electronic permittivity was typically 2% from the measured one, and at worst 35% too low."}, "notes": ["Those differ slightly, which adds to the error of any difference between the runs, and can by itself fail a check.", "The indices and the reflectance, at normal incidence, hold well below the gap and above the vibrations, and the polarisability is by Clausius and Mossotti's relation. A single permittivity is a mean over directions, and the single index and the reflectance follow from the mean electronic permittivity. The principal indices are listed lowest first, and the birefringence is their spread.", "Tensors have x along a and y in the plane of a and b, and a Born tensor is that of the atom at its site's listed position, with a row for each direction of the field. An element's sites are numbered in the structure's order.", "The structure's stability wasn't tested in HSE06.", "The remaining notes are on the crystal's structure and ground state.", "The gap in r²SCAN is typically 20 to 30% too narrow, by our tests."], "caution": "Some of these results are doubtful; see the notes after them.", "values": {"electronic_permittivity": 3.23, "refractive_index": 1.8, "principal_refractive_indices": [1.79, 1.802, 1.802], "birefringence": 0.013, "reflectance_below_the_gap": 0.081, "electronic_polarisability_Å3_per_formula_unit": 8.95, "electronic_permittivity_tensor": [[3.25, 0, 0], [0, 3.25, 0], [0, 0, 3.2]], "born_charges_e": [{"site": "Ga", "mean": 3.17, "tensor": [[3.2, -0.03, 0], [0.03, 3.2, 0], [0, 0, 3.12]]}, {"site": "Al1", "mean": 3.02, "tensor": [[3.01, 0.09, 0], [-0.09, 3.01, 0], [0, 0, 3.04]]}, {"site": "Al2", "mean": 3.05, "tensor": [[3.02, 0.02, 0], [-0.02, 3.02, 0], [0, 0, 3.09]]}, {"site": "Al3", "mean": 3.01, "tensor": [[3.05, -0.02, 0], [0.02, 3.05, 0], [0, 0, 2.92]]}, {"site": "O1", "mean": -2.03, "tensor": [[-1.99, 0.1, 0.25], [0.12, -2.09, 0.09], [0.34, 0.16, -2.02]]}, {"site": "O2", "mean": -2.05, "tensor": [[-1.99, 0.05, 0.27], [0.07, -2.13, 0.19], [0.35, 0.23, -2.03]]}]}, "structure": {"cell": {"a": 4.816, "c": 26.233}, "sites": [["Ga", "6c", 0, 0, 0.0722], ["Al", "6c", 0, 0, 0.1751], ["Al", "6c", 0, 0, 0.3246], ["Al", "6c", 0, 0, 0.4272], ["O", "18f", 0.0011, 0.3114, 0.1259], ["O", "18f", 0.0115, 0.7051, 0.3746]], "relaxed_in": "r²SCAN", "starting_structure": "an ordered model of a disordered alloy, made by putting other elements into a structure from the Materials Project or the Crystallography Open Database and relaxing it with the learned potential PET-OMat"}, "ground_state": {"method": "r²SCAN", "program": "dft", "energy_above_hull_meV_per_atom": 13, "magnetic_order": "none"}, "notes_on_the_results": {"notes": ["The field's k-mesh was a little too coarse. So HSE06's response is corrected by two thirds of the change that r²SCAN shows from that mesh to a converged one, since HSE06's electronic permittivity changed by about that share in our tests. Uncorrected, the mean electronic permittivity is 3.22."]}, "run_times": {"this_property": ["HSE06 single point (20 atoms, 16 k-points): 9 s on 16 vCPUs (AMD EPYC).", "HSE06 DFPT permittivity and Born charges with their ground state (20 atoms, 16 k-points): 3.9 min on 16 vCPUs (AMD EPYC).", "r²SCAN DFPT permittivity and Born charges with their ground state (20 atoms, 16 k-points): 36 s on 4 vCPUs (AMD EPYC).", "r²SCAN DFPT permittivity and Born charges with their ground state (20 atoms, 50 k-points, 50-point k-mesh for the density and further k-points of its own for the field's response): 8 s on 16 vCPUs (AMD EPYC).", "Together these used 69 vCPU-minutes."]}}